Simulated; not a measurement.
{"formula": "Cd2Zn2TeSe3", "space_group": "C2", "property": "vacancy", "of": {"defect": "Cd vacancy", "charge": 0}, "method": {"name": "r²SCAN+rVV10 supercell, relaxed in a fixed cell", "program": "dft", "known_error": "In 25 pure metals the vacancy's energy was 0.3 eV from the measured one on average and up to 1.1 eV off, and five vacancies other than O's in compounds with a gap were 0.2 to 1.1 eV too low; no alloy or metallic compound was checked, and of magnetic compounds only two oxides, whose O vacancies were 0.3 and 0.9 eV too high."}, "notes": ["It is in a supercell of 64 atoms that repeats every 12.0 Å.", "In the compound the chemical potential of Cd is at most its element's, and wherever it is lower, the vacancy costs less by as much.", "Only the neutral defect was calculated, though in a crystal with a gap a charged one may cost less.", "The values leave out spin–orbit coupling.", "The remaining notes are on the crystal's structure and ground state.", "The gap in r²SCAN+rVV10 is typically 20 to 30% too narrow, by our tests.", "With spin–orbit coupling a gap in r²SCAN+rVV10 is usually too narrow, so it needn't be nearer the real one than the gap without."], "caution": "Some of these results are doubtful; see the notes after them.", "structure": {"cell": {"a": 13.194, "b": 6.001, "c": 6.009, "beta": 116.52}, "sites": [["Cd", "4c", 0.1294, 0, 0.869], ["Zn", "4c", 0.1299, 0.5229, 0.3917], ["Te", "2a", 0, 0.2897, 0], ["Se", "2b", 0, 0.7364, 0.5], ["Se", "4c", 0.2499, 0.2645, 0.7224]], "relaxed_in": "r²SCAN+rVV10", "starting_structure": "a calculated one from the Open Quantum Materials Database"}, "values": {"formation_energy_with_its_atom_put_in_its_element_eV": 3.19, "element_as": "hcp Cd (space group P6_3/mmc)", "change_of_net_moment_muB": 0.0}, "ground_state": {"method": "r²SCAN+rVV10", "program": "dft", "energy_above_hull_meV_per_atom": 25, "magnetic_order": "none"}, "notes_on_the_results": {"notes": ["With no atom moved, it would take 3.68 eV in a run without spin, and perhaps far less with spin.", "Relaxing moves the nearest atoms: 3 Se by 0.20 to 0.81 Å inwards; 1 Te by 0.33 Å inwards. The only distance that shortens by 0.4 Å or more, to under 3.6 Å, is Se–Te, from 4.31 to 2.63 Å. One further Zn atom moves by 0.7 Å.", "The crystal's gap in r²SCAN+rVV10 is 1.27 eV, and the vacancy leaves no level deep in it, and no free electrons or holes. Its empty levels lie down to about 0.1 eV under the conduction band.", "A learned potential (PET-OMat) gave DFT its first guess, and found no other low minimum by pushing the atoms around this vacancy. Four further starting structures for DFT had a new bond between two of the vacancy's anions. One of those gave the lowest form. Also relaxed: the same site from its first guess, 0.06 eV higher (its largest move is Te's 0.29 Å); the same site from a starting structure with bonded anions, 0.07 eV higher (its largest move is Te's 1.07 Å and its shortest new contact is Se–Te at 2.63 Å); the same site from a starting structure with bonded anions, 0.25 eV higher (its largest move is Te's 0.99 Å and its shortest new contact is Se–Te at 2.64 Å); the same site from a starting structure with bonded anions, 0.60 eV higher."]}, "run_times": {"this_property": ["The learned potential PET-OMat, relaxations of a supercell with a vacancy (63 atoms, 1 defect position): 30 s on 16 vCPUs (AMD EPYC).", "r²SCAN+rVV10 relaxation in a fixed cell, 3 runs (5 k-points): from 40 s (63 atoms, 6 steps) to 54 s (64 atoms, 6 steps) on 16 vCPUs, summing to 2.3 min.", "r²SCAN+rVV10 relaxation in a fixed cell, 4 runs (63 atoms, 5 k-points): from 7 s (9 steps) to 8 s (spin-polarised, 6 steps) on one H100 GPU, summing to 30 s.", "r²SCAN+rVV10 single point, 13 runs: from 16 s (8 atoms, 40 k-points) to 4.8 min (63 atoms, 5 k-points, spin-polarised) on 4 vCPUs, summing to 37 min.", "r²SCAN+rVV10 single point (63 atoms, 5 k-points, spin-polarised): 42 s on 16 vCPUs (AMD EPYC).", "r²SCAN+rVV10 single point, 3 runs (63 atoms, 12 k-points): from 5 s to 6 s (spin-polarised) on one H100 GPU, summing to 16 s.", "Together these used 3.4 vCPU-hours and 46 s of an H100.", "Its runs, timed or not, include those on the perfect crystal, but not any shared ones behind its element's energy."]}}